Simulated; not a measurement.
{"title": "F₂ breaking the last Si–Si back bond of (*Si)SiF₃, on Si₀.₅Ge₀.₅(100)-(2×1), with one F on each dimer atom (after 2 F₂), at site 6", "sort": "cleavage of the last back bond", "process": "chemical etching, by neutral molecules or atoms in a vacuum, with no ions, light or solvent", "equation": "(*Si)SiF₃ + F₂(g) → *SiF + SiF₄(g)", "notation": "A star marks an atom that is bound to the rest of the solid, a dot a dangling bond, and (g) one molecule or atom in the gas.", "surface": "Si₀.₅Ge₀.₅(100)-(2×1), with one F on each dimer atom. It was made from the H-ended face, with F in place of each H. The surface had already been through (*GeF)(*Si)₂SiF + F₂(g) → (*Si)₂SiF₂ + *GeF₂. Then came (*Si)₂SiF₂ + F₂(g) → (*Si)SiF₃ + *SiF. Each earlier step gave the lowest such product that a search found, whatever its barrier.", "molecules": ["F₂, fluorine"], "series": [{"series": "A molecule breaks one of a surface atom's bonds (the proton's relay: none; the surface: Si₀.₅Ge₀.₅(100)-(2×1), with one F on each dimer atom; the site: 6; the bond: to *Si (a back bond); the atom's end groups: F₃; the atom's bonds to the solid: 1; the earlier steps: 2 × F₂)", "what_changes": "the etchant", "here": "F₂"}, {"series": "A molecule breaks one of a surface atom's bonds (the etchant: F₂; the proton's relay: none; the atom's end groups: F₃; the atom's bonds to the solid: 1; the earlier steps: 2 × F₂; the kind of bond: one to the solid)", "what_changes": "the surface and its site", "here": "Si₀.₅Ge₀.₅(100)-(2×1), with one F on each dimer atom; site 6; (*Si)SiF₃; bond to *Si (a back bond)"}, {"series": "A molecule breaks one of a surface atom's bonds (the etchant: F₂; the proton's relay: none; the surface: Si₀.₅Ge₀.₅(100)-(2×1), with one F on each dimer atom; the site: 6; the atom's end groups at first: F; the kind of bond: one to the solid; the earlier steps' gas: F₂)", "what_changes": "the number of earlier steps on that atom, and where an atom has unlike bonds the one that breaks", "here": "2, (*Si)SiF₃, bond to *Si (a back bond)"}, {"series": "A molecule breaks one of a surface atom's bonds (the etchant: X₂; the proton's relay: none; the surface: Si₀.₅Ge₀.₅(100)-(2×1), with one X on each dimer atom; the site: atom 55, (*Si)SiX₃; the bond: to *Si (a back bond); the atom's end groups: X₃; the atom's bonds to the solid: 1; the earlier steps: 2 × X₂)", "what_changes": "the halogen X", "here": "F"}], "method": {"slab": "The slab was cut from the bulk crystal, with 7 atomic layers and an H-capped back. The lowest 2 layers and their H are held. For this record DFT relaxed all but the 32 held atoms of the slab's 84 (Ge₂₈Si₂₈H₁₆F₁₂), in a periodic cell of 11.07 by 11.07 Å at 90° (1.22 nm²) that is 25 Å high. The cell's sides and the held atoms' places were set beforehand, with our DFT code, another plane-wave PAW code.", "dft": "Plane-wave PAW DFT in VASP 6.6.1, with a cutoff of 500 eV, a 2×2 mesh of k-points shifted from Γ by 0.5 and 0.5 of a step, Gaussian smearing of 0.01 eV and a dipole correction. Each gas is one molecule in a box, at the same cutoff. The PAW datasets are VASP's F_GW_new, Ge_GW, Ge_d, H_GW and Si, whose projectors are applied in real space on slabs. Of an element's two, the one with the d shell as valence is for its atoms in the bonds that the search named, those that leave, those bound to N, O or F before the step, and a gas's. Structures were converged on r²SCAN+rVV10's own forces, to 0.03 eV/Å unless a doubt says otherwise, by our optimiser, in which a learned potential only chooses the next point. Each energy is then a single point from a fresh start, with its total moment held at a whole number. Where a closed shell on a slab had orbitals that polarise easily, or a narrow gap, a start with opposed moments was tried too, and a triplet if that won, if the gap was narrow or, in r²SCAN+rVV10, if one atom had filled and empty levels close together. A molecule with a small gap was tried at other total moments. Other methods began from r²SCAN+rVV10's moments, and on a slab kept an open shell's total. The lowest state is given, and that search can miss a lower one. The values in HSE06-D3(BJ), rev-vdW-DF2 and RPBE are such single points on r²SCAN+rVV10's structures, and not those methods' own minima or saddles. RPBE has no dispersion term, so can put a state that dispersion binds, as it does a large adsorbed molecule, far too high. Short launches in RPBE start each run, seed its spins, and print the charges of r²SCAN+rVV10's orbitals, which they then hold still. Their energies and forces, of which VASP can warn, aren't used. HSE06's exact exchange is on VASP's coarser grid (PRECFOCK = Fast), which by an estimate puts about 1% of such cases off by 0.02 to 0.05 eV, or over 10% of a small value.", "search": "Paths were searched with the potential PET-MAD (PET-MAD-S 1.6, learned from r²SCAN without spin), with D3(BJ) added. From 1 choice of reacting atoms it relaxed 112 poses with the bonds half made, tried to climb from 18 of them to saddles, and drove the bonds from 26 other starts, and found 2 paths, repeats included. 2 of the lowest paths were then tried in DFT. A path, or another reaction altogether, may exist. Beside those counts, a second search from 40 new starts, with another learned potential, offered DFT no further path. Paths that begin after some other reaction were refused. That was so for 10 of the first search's tries, so another reaction may come first. The lowest product was also sought by a second search, from new starts. In a further try DFT led the etchant to the bond along 2 open lines, which PET-MAD had helped to choose. It also started again from 2 saddles of earlier searches, with the product at any like bond now counting. On a line, one of the etchant's atoms was held near points 0.2 Å apart while the rest relaxed roughly, and was then let go. Saddles were sought freely from the humps of any line that ended as asked. Of 4 starts, none gave the step's new bonds with no other change, and 3 took the etchant to another atom or bond. The adsorbed complex was relaxed from a minimum that this try or an earlier search had met.", "zero_point_terms": "They are harmonic, from the vibrations of 10 atoms at and around the reacting bonds, with all the others held. DFT's are from central differences of 0.03 Å, which soften the turning of an X–H, so that a free H₂'s or HF's reads up to about 200i cm⁻¹. "}, "known_errors": ["Where 17 saddles from the same search were set against experiments, mostly for small molecules on silicon and metals, r²SCAN+rVV10's energy from the gas was off by 0.38 eV on average (70% of their mean size), and too low in 16. Against seven measured activation energies of eliminations from silanes, halodisilanes and germanes in the gas, r²SCAN+rVV10 with zero-point terms was off by 0.18 eV on average (8%), and missed our mark on the changes between like reactions (0.28 eV off, or about 100% of their mean size). On those molecules ωB97M-V (7%) and CCSD(T) (5%) met our marks. The highest step of one atom's removal didn't predict the measured activation energies of eight whole etches of Si and SiO₂, and missed our mark. Three of those, all by halogens or their atoms, had a stage for which no path to a stable product was found, and the other five were off by 0.8 eV on average (about 80%). These checks, and any counts of repeated searches, are from calculations in our DFT code, another code. The quickest 26 of 28 steps that were searched afresh in both codes had the same sort of outcome, though in one a search found only a part of the path. Their r²SCAN+rVV10 barriers and other energies differed by a mean 0.018 eV (under 2%), and by at most 0.05 eV but for two reaction energies (0.13 and 0.28 eV), whose searches probably found different products. The other 2 weren't compared.", "In a random 44 steps with a whole barrier, a harder search from another seed moved that by a mean 0.04 eV (3%), and lowered no highest saddle by over 0.05 eV, but in two it found only a barrier 0.3 or 0.5 eV (5 or 48%) higher. Of eight with a partial or stray path, it lowered one by 1.05 eV (75% of those barriers' mean). Of 11 with no barrier, it gave a saddle in one. ", "Energies are electronic ones, extrapolated to no smearing, with no zero-point, thermal or entropy terms and no spin–orbit coupling. They hold for this slab and coverage, and the slab's size wasn't varied for this case.", "A surface that earlier steps prepared may not be in its lowest form. ", "The earlier steps leave the group in a pit, where its neighbours' new atoms can press on it, and its leaving relieves that strain. "], "doubts": ["In this step both of the molecule's halves form new bonds. A step in which one atom is taken and the rest escapes as a radical wasn't searched, and may be easier.", "The alloy is one random arrangement, with each layer half Ge and every dimer Si–Ge, whereas Ge gathers at a real face."], "reacting_bonds": {"mechanism_searched": "The reacting Si atom gains F, and the Si atom from which it parts gains F.", "where_the_product's_search_began": "directly", "bonds_to_form": ["Si55–F85", "Si47–F86"], "bonds_to_break": ["F85–F86", "Si55–Si47"]}, "outcome": "No path for this step was found, so the barrier is unknown. The search ended thus: “A fragment took another site first.” The product is the lowest that a separate search with the potential found, relaxed by DFT.", "values": [{"quantity": "barrier", "definition": "No path was found.", "eV": null}, {"quantity": "adsorption energy", "definition": "The energy of the adsorbed complex less that of the reactants apart. It's negative where the gas binds, before it reacts. Only places near the reacting sites were searched.", "eV": {"r²SCAN+rVV10": -0.22, "HSE06-D3(BJ)": 0.0, "rev-vdW-DF2": -0.14, "RPBE": 0.22}, "agreement": "The slab's 3 methods with dispersion span 0.22 eV, or 100% of r²SCAN+rVV10's value. RPBE, without dispersion, has the opposite sign to r²SCAN+rVV10.", "zero_point_term_to_add_eV": {"r²SCAN+rVV10": 0.02}}, {"quantity": "reaction energy", "definition": "The energy of the products apart less that of the reactants apart. It's negative where the step releases energy.", "eV": {"r²SCAN+rVV10": -7.79, "HSE06-D3(BJ)": -7.65, "rev-vdW-DF2": -7.43, "RPBE": -7.89}, "agreement": "The slab's 3 methods with dispersion agree on the sign, and span 0.36 eV, or 5% of r²SCAN+rVV10's value. RPBE, without dispersion, has the same sign as r²SCAN+rVV10.", "zero_point_term_to_add_eV": {"r²SCAN+rVV10": 0.06}}], "states": {"about": "All of these are r²SCAN+rVV10's, unless a key names another method. An atom's number is its place in the cell, and a bonded neighbour is any atom within about 1.3 times the sum of the covalent radii, which at a saddle can be a mere contact. Energies count from the surface before the step, with any arriving gas far away. A slab's gap and edges are those of the whole thin slab at its k-points, surface states and underside included, so they aren't the material's own. Those points omit Γ, so they can overstate even the slab's gap, and serve only to compare states. Where a molecule has no bound empty level, its LUMO is a state of its box. The dipole is the whole cell's, and is positive where its positive end is on top. Bader's charges are left out where their basins were doubtful, and on a slab with covalent bonds between like atoms, where their signs can mislead. Hirshfeld's are on another scale, and are usually several times smaller. ", "in_order": [{"state": "the surface before the step", "is": "a minimum", "lengths_Å": {"Si55–Si47": 2.34}, "bonded_neighbours_Å": {"Si47": "Si55 2.34, Ge50 2.39, Ge39 2.39, Ge38 2.41", "Si55": "F81 1.56, F79 1.58, F83 1.59, Si47 2.34"}, "hirshfeld_charges_e": {"Si47": 0.0, "Si55": 0.47}, "gap_eV": {"r²SCAN+rVV10": 1.64, "HSE06-D3(BJ)": 2.07}, "band_edges_from_the_vacuum_eV": {"r²SCAN+rVV10": {"highest_filled": -7.15, "lowest_empty": -5.51}, "HSE06-D3(BJ)": {"highest_filled": -7.51, "lowest_empty": -5.44}}, "dipole_e_Å": -1.46}, {"state": "the arriving gas", "is": "a molecule of F₂", "lengths_Å": {"F85–F86": 1.4}, "bonded_neighbours_Å": {"F85": "F86 1.40", "F86": "F85 1.40"}, "hirshfeld_charges_e": {"F85": 0.0, "F86": 0.0}, "homo_lumo_gap_eV": {"r²SCAN+rVV10": 4.66, "HSE06-D3(BJ)": 7.13}}, {"state": "the adsorbed complex", "is": "a minimum off the path, the lowest that was found with the gas whole, which may lie at another site", "energy_eV": -0.22, "lengths_Å": {"F85–F86": 1.42, "F85–F76": 2.37, "F86–Ge56": 3.04}, "bonded_neighbours_Å": {"Ge56": "F80 1.75, Si48 2.37, Si51 2.47, Ge41 2.43", "F76": "Ge52 1.76", "F85": "F86 1.42", "F86": "F85 1.42"}, "hirshfeld_charges_e": {"Ge56": 0.18, "F76": -0.22, "F85": 0.03, "F86": 0.03}, "gap_eV": {"r²SCAN+rVV10": 1.07, "HSE06-D3(BJ)": 2.07}, "dipole_e_Å": -1.42}, {"state": "the surface after the step", "is": "a minimum", "lengths_Å": {"Si47–F86": 1.6}, "bonded_neighbours_Å": {"Si47": "F86 1.60, Ge50 2.38, Ge39 2.39, Ge38 2.44", "F86": "Si47 1.60"}, "hirshfeld_charges_e": {"Si47": 0.2, "F86": -0.17}, "gap_eV": {"r²SCAN+rVV10": 1.63, "HSE06-D3(BJ)": 2.06}, "band_edges_from_the_vacuum_eV": {"r²SCAN+rVV10": {"highest_filled": -7.16, "lowest_empty": -5.52}, "HSE06-D3(BJ)": {"highest_filled": -7.49, "lowest_empty": -5.42}}, "dipole_e_Å": -1.47}, {"state": "the leaving gas", "is": "a molecule of SiF₄", "lengths_Å": {"Si55–F85": 1.56}, "bonded_neighbours_Å": {"Si55": "F83 1.56, F81 1.56, F79 1.56, F85 1.56", "F85": "Si55 1.56"}, "hirshfeld_charges_e": {"Si55": 0.7, "F85": -0.17}, "homo_lumo_gap_eV": {"r²SCAN+rVV10": 10.5, "HSE06-D3(BJ)": 11.51}}]}, "structures": {"about": "Positions in Å of the reacting groups and the atoms that hold them, with the vacuum along +z. The minima and saddles are r²SCAN+rVV10's. The slab is periodic in its plane, so two bonded atoms may be printed a cell apart.", "the surface before the step": "Ge38 11.08 8.44 12.53; Ge39 8.26 11.03 12.59; Si47 9.57 9.61 14.00; Ge50 8.70 7.67 15.07; Si55 9.78 10.96 15.89; F79 8.29 11.01 16.44; F81 10.73 10.46 17.03; F83 10.11 12.48 15.58", "the surface after the step": "Ge38 11.06 8.46 12.56; Ge39 8.28 11.03 12.59; Si47 9.47 9.56 14.05; Ge50 8.67 7.59 15.11; F86 9.76 10.40 15.38"}, "run_times": ["r²SCAN+rVV10 relaxation in VASP, with the learned potential PET-MAD choosing the steps, 2 runs (80 atoms): 588 to 667 s each on 16 vCPUs (AMD EPYC).", "r²SCAN+rVV10 single point in VASP, after a rough start in RPBE, 24 runs (80 to 86 atoms): 285 to 1,269 s each on 32 vCPUs (AMD EPYC, Intel Xeon).", "search for the lowest product with the learned potential PET-MAD and D3(BJ), 3 runs (82 to 86 atoms): 142 to 322 s each on 16 vCPUs (AMD EPYC, Intel Xeon).", "r²SCAN+rVV10 relaxation of a molecule in VASP, with the learned potential PET-MAD choosing the steps, 3 runs (2 to 5 atoms): 108 to 136 s each on 8 vCPUs (AMD EPYC).", "r²SCAN+rVV10 single point of a molecule in VASP, after a rough start in RPBE, 3 runs (2 to 5 atoms): 82 to 130 s each on 8 vCPUs (AMD EPYC).", "r²SCAN+rVV10 relaxation in VASP, with the learned potential PET-MAD choosing the steps, 18 runs (81 to 86 atoms): 277 to 1,762 s each on 32 vCPUs (AMD EPYC, Intel Xeon).", "relaxations with the learned potential PET-MAD and D3(BJ) (84 atoms): 213 s on 8 vCPUs (AMD EPYC).", "search for the step's paths with the learned potential PET-MAD and D3(BJ), 2 runs (86 atoms): 1,262 to 4,349 s each on 16 vCPUs (AMD EPYC, Intel Xeon).", "starts for a second search with the learned potential PET-MAD and D3(BJ), 2 runs (86 atoms): 335 to 464 s each on 8 vCPUs (AMD EPYC).", "searches for saddles and their ends with a learned potential, and not DFT, 2 runs (86 atoms): 103 to 143 s each on one shared H100.", "r²SCAN+rVV10 search for saddles and their ends in VASP, with the learned potential PET-MAD choosing the steps, 2 runs (86 atoms): 50,821 to 62,741 s each on 32 vCPUs (AMD EPYC).", "first guesses at the step's saddles with the learned potential PET-MAD and D3(BJ) (86 atoms): 262 s on 16 vCPUs (AMD EPYC).", "relaxations with a learned potential, and not DFT (81 atoms): 8 s on one shared H100.", "checks of the proposed structures with the learned potential PET-MAD and D3(BJ) (86 atoms): 29 s on 8 vCPUs (AMD EPYC).", "rev-vdW-DF2 single point of a molecule in VASP, after a rough start in RPBE, 2 runs (2 to 5 atoms): 32 to 82 s each on 8 vCPUs (AMD EPYC).", "RPBE single point of a molecule in VASP, after a rough start in RPBE, 2 runs (2 to 5 atoms): 15 to 48 s each on 8 vCPUs (AMD EPYC).", "HSE06-D3(BJ) single point of a molecule in VASP, after a rough start in RPBE, 2 runs (2 to 5 atoms): 27 to 30 s each on 8 vCPUs (AMD EPYC).", "rev-vdW-DF2 single point in VASP, after a rough start in RPBE, 8 runs (81 to 86 atoms): 263 to 2,040 s each on 16 vCPUs (AMD EPYC, Intel Xeon).", "RPBE single point in VASP, after a rough start in RPBE, 8 runs (81 to 86 atoms): 191 to 1,478 s each on 16 vCPUs (AMD EPYC, Intel Xeon).", "HSE06-D3(BJ) single point in VASP, after a rough start in RPBE, 8 runs (81 to 86 atoms): 1,433 to 3,152 s each on 32 vCPUs (AMD EPYC, Intel Xeon).", "r²SCAN+rVV10 force constants by finite differences in VASP, 8 runs (81 to 86 atoms): 2,500 to 8,521 s each on 32 vCPUs (AMD EPYC, Intel Xeon).", "r²SCAN+rVV10 force constants by finite differences in VASP, 2 runs (2 to 5 atoms): 323 to 644 s each on 8 vCPUs (AMD EPYC).", "search for open lines to the bond with the learned potential PET-MAD and D3(BJ) (86 atoms): 553 s on 16 vCPUs (AMD EPYC).", "r²SCAN+rVV10 search for a direct attack in VASP, with the learned potential PET-MAD choosing the steps, 4 runs (86 atoms): 1,974 to 26,145 s each on 32 vCPUs (AMD EPYC, Intel Xeon)."]}